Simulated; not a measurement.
{"formula": "CaFe5O7", "space_group": "Cmcm", "property": "altermagnetism and spin splitting", "method": {"name": "r²SCAN+U (U = 2.5 eV on Fe)", "program": "dft", "known_error": "Its classing of a given order agreed with a second analysis for all 137 antiferromagnets in our tests, so it is as sure as the calculated order and structure."}, "notes": ["The remaining notes are on the crystal's structure and ground state.", "In our tests on oxides, the gap in r²SCAN with a U missed measured ones by 0.5 eV on average, and was about as often too wide as too narrow.", "r²SCAN+U can choose the wrong magnetic order, or give one to a crystal that really has none."], "caution": "The crystal's structure or ground state is in some doubt; see the notes after the results.", "structure": {"cell": {"a": 3.066, "b": 9.988, "c": 18.232}, "sites": [["Ca", "4c", 0, 0.2266, 0.25], ["Fe", "4a", 0, 0, 0], ["Fe", "8f", 0, 0.2677, 0.5756], ["Fe", "8f", 0, 0.4743, 0.1561], ["O", "4c", 0, 0.5584, 0.25], ["O", "8f", 0, 0.0977, 0.0983], ["O", "8f", 0, 0.1723, 0.6654], ["O", "8f", 0, 0.3519, 0.0319]], "relaxed_in": "r²SCAN+U (U = 2.5 eV on Fe)", "starting_structure": "a calculated one from the Materials Project"}, "values": {"is_altermagnet": false, "largest_spin_moment_within_a_sphere_μB": 3.83, "best_other_order_less_best_altermagnet_meV_per_magnetic_atom": -9.1}, "ground_state": {"method": "r²SCAN+U", "program": "dft", "energy_above_hull_meV_per_atom": 25, "magnetic_order": "antiferromagnetic"}, "notes_on_the_results": {"notes": ["In the calculated order, spins are parallel out to 3.01 Å, and opposed in all of the Fe1–Fe1 pairs at 3.07 Å and in all of the Fe2–Fe2 pairs at 3.07 Å. An element's sites are numbered as they come in the structure. The real crystal's pattern can be another.", "It isn't an altermagnet, since a translation takes one spin's atoms to the other's, which makes the two spins' bands the same at every k-point. Of the orders that were searched, the best altermagnet lies 9.1 meV per Fe higher. That compares the best order of each sort on the structure and k-points of the search's rougher runs, and so leaves out what each gains by relaxing. The two oppose about the same shares of the near pairs of spins, so a list of orders by those shares may show them as one.", "The remaining notes are on the crystal's structure and ground state.", "Another structure of this formula, one from the Materials Project in space group P2_1/m, lies 17 meV per atom below the crystal.", "The lowest calculated mixture of competing phases rests on the fitted energy of Fe, with which that metal's compounds are usually off by 0.1 eV for each of its atoms, and seldom by over 0.3. Alloys and other metal-rich compounds of Fe are left out in r²SCAN+U, and one of them might lower the mixture.", "In its magnetic order, a distortion shifts atoms by up to 0.01 Å, which is averaged out in the structure that is given."]}}